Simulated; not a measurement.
{"formula": "FeF2", "space_group": "Pbcn", "property": "electric field gradients and quadrupole couplings", "method": {"name": "r²SCAN+U (U = 2.5 eV on Fe)", "program": "dft", "known_error": "In our tests on 74 crystals, none a known magnet or with a U, 83 quadrupole couplings lay typically 10% from the measured ones, but small ones can be far off, and in four salts with nearly degenerate d orbitals Fe's Mössbauer splittings were mostly 1.6 to 3 times too large."}, "notes": ["The gradients are for atoms at rest. Vzz is the tensor's principal value of largest size.", "The gradients are those of the magnetic state, whose order, uneven filling of the orbitals or slight distortion can give a site a gradient or an asymmetry that the structure's symmetry forbids. Where it makes a site's atoms differ, the largest is given.", "The remaining notes are on the crystal's structure and ground state.", "In our tests on five chlorides and bromides, the gap in r²SCAN with a U was up to 1.5 eV too narrow. We have tested no fluoride, whose gap may be several eV too narrow.", "r²SCAN+U can choose the wrong magnetic order, or give one to a crystal that really has none."], "caution": "The crystal's structure or ground state is in some doubt; see the notes after the results.", "values": {"sites": {"Fe": {"Vzz_1e21_V_per_m2": 19.6, "asymmetry": 0.11}, "F": {"Vzz_1e21_V_per_m2": -6.59, "asymmetry": 0.57, "Vzz_axis": "at 84° to its shortest bond (to Fe)"}}}, "structure": {"cell": {"a": 4.819, "b": 5.621, "c": 5.411}, "sites": [["Fe", "4c", 0, 0.1556, 0.25], ["F", "8d", 0.2281, 0.1189, 0.5836]], "relaxed_in": "r²SCAN+U (U = 2.5 eV on Fe)", "starting_structure": "a calculated one from the Alexandria database"}, "ground_state": {"method": "r²SCAN+U", "program": "dft", "energy_above_hull_meV_per_atom": 24, "magnetic_order": "antiferromagnetic"}, "notes_on_the_results": {"notes": ["By Löwdin's projections, F's p orbital along the axis of Vzz holds 1.97 electrons, and the two across it 1.89 each on average. These counts move charge from anions to cations, so they compare only between sites with like neighbours, and to about 0.03 electron. In our tests an imbalance of under 0.2 electron followed the gradient poorly.", "The remaining notes are on the crystal's structure and ground state.", "The crystal lies 24 meV per atom above another structure of this formula, a measured one (COD 9007536) in space group P4_2/mnm.", "The electrons with a U may settle in several states, and this is the lowest that a search found in this cell."]}, "run_times": {"this_property": ["r²SCAN+U single point with electric field gradients (12 atoms, 250 k-points, spin-polarised): 21 s on 16 vCPUs (AMD EPYC).", "r²SCAN+U single point (12 atoms, 250 k-points, spin-polarised): 24 s on 16 vCPUs (AMD EPYC).", "Together these used 12 vCPU-minutes."]}}